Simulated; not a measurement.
{"formula": "CsMnInBr4", "space_group": "P2_1/m", "property": "altermagnetism and spin splitting", "method": {"name": "r²SCAN+U+rVV10 (U = 1.7 eV on Mn)", "program": "dft", "known_error": "Its classing of a given order agreed with a second analysis for all 137 antiferromagnets in our tests, so it is as sure as the calculated order and structure."}, "notes": ["In the calculated order, spins are opposed in all of the Mn–Mn pairs at 5.92 Å and in none at 6.51 Å. The real crystal's pattern can be another.", "The remaining notes are on the crystal's structure and ground state.", "In our tests on five chlorides and bromides, the gap in r²SCAN with a U was up to 1.5 eV too narrow.", "r²SCAN+U+rVV10 can choose the wrong magnetic order, or give one to a crystal that really has none."], "caution": "The crystal's structure or ground state is in some doubt; see the notes after the results.", "values": {"is_altermagnet": false, "largest_spin_moment_within_a_sphere_μB": 4.38}, "structure": {"cell": {"a": 6.508, "b": 7.603, "c": 10.812, "beta": 115}, "sites": [["Cs", "2e", 0.1828, 0.25, 0.4146], ["Mn", "2e", 0.6861, 0.25, 0.7984], ["In", "2e", 0.3514, 0.25, 1.0055], ["Br", "2e", 0.8685, 0.25, 0.6386], ["Br", "2e", 0.9092, 0.25, 0.0535], ["Br", "4f", 0.5643, 0.0166, 0.2638]], "relaxed_in": "r²SCAN+U+rVV10 (U = 1.7 eV on Mn)", "starting_structure": "a calculated one from the Alexandria database"}, "ground_state": {"method": "r²SCAN+U+rVV10", "program": "dft", "energy_above_hull_meV_per_atom": 57, "magnetic_order": "antiferromagnetic"}, "notes_on_the_results": {"notes": ["It isn't an altermagnet, since an inversion takes one spin's atoms to the other's, which makes the two spins' bands the same at every k-point. None of the orders that were searched is one.", "The remaining notes are on the crystal's structure and ground state.", "The crystal's relaxation moved far from the starting structure."]}}